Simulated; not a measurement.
{"formula": "NiCoTeO6", "space_group": "P4_2nm", "property": "refractive index and optical absorption", "method": {"name": "r²SCAN+U by independent particles, moved to HSE06's gap, without excitons, local fields, phonons or spin–orbit coupling", "program": "dft", "known_error": "We have no test on magnets, and in our tests on 54 other crystals with direct gaps over 1.2 eV, it missed the refractive index measured below the gap by 3% on average."}, "notes": ["Those differ slightly, which adds to the error of any difference between the runs, and can by itself fail a check.", "HSE06 can hold up moments and open a false gap in a compound that is really a metal, as many with one d electron or a mixed valence are.", "The onsets share the error of HSE06's gap. In our tests on 44 magnetic insulators of 3d metals, HSE06 missed the measured gap, mostly an edge of absorption, by 0.7 eV on average, and was usually too wide.", "The remaining notes are on the crystal's structure and ground state.", "In our tests on oxides, the gap in r²SCAN with a U missed measured ones by 0.5 eV on average, and was about as often too wide as too narrow.", "r²SCAN+U can choose the wrong magnetic order, or give one to a crystal that really has none."], "caution": "Some of these results are doubtful; see the notes after them.", "values": {"refractive_index_at_long_wavelengths": 3.5, "electronic_permittivity": 12.2, "refractive_index_at_589_nm": 2.26, "refractive_index_at_589_nm_by_polarisation": {"across c": 2.2, "along c": 2.4}, "birefringence_at_long_wavelengths": 0.279, "birefringence_at_589_nm": 0.2, "abbe_number": null, "onset_of_direct_absorption_at_1_per_μm_eV": 0.94, "onset_above_band_gap_eV": 0.2, "onset_of_direct_absorption_at_10_per_μm_eV": 1.03, "direct_absorption_at_589_nm_per_μm": 48, "efficiency_of_an_ideal_solar_cell_0.5_μm_thick_by_direct_absorption_percent": 21.9}, "structure": {"cell": {"a": 4.483, "c": 8.998}, "sites": [["Ni", "2a", 0, 0, 0], ["Co", "2a", 0, 0, 0.3334], ["Te", "2a", 0, 0, 0.6674], ["O", "4c", 0.189, 0.189, 0.4979], ["O", "4c", 0.1956, 0.1956, 0.1712], ["O", "4c", 0.202, 0.202, 0.8305]], "relaxed_in": "r²SCAN+U (U = 2.4 eV on Ni and 2.3 eV on Co)", "starting_structure": "a calculated one from the Alexandria database"}, "ground_state": {"method": "r²SCAN+U", "program": "dft", "energy_above_hull_meV_per_atom": 48, "magnetic_order": "ferromagnetic"}, "notes_on_the_results": {"notes": ["Every transition is moved up by 0.73 eV, which makes the least direct gap 0.94 eV, as in HSE06. The band gap in HSE06 is 0.75 eV, and without phonons nothing is absorbed between the two.", "The transition across r²SCAN+U's least direct gap, at A, is weak: its Kane energy 2|p|²/m is 0.93 eV, as a mean over polarisations (1.4 across c and 0.00 along c). That is summed over the 2 transitions within about 0.03 eV of the lowest. The first transition at that point whose mean Kane energy is 1 eV or more lies 1.93 eV higher. But absorption is strong just above that gap, so the transition across the least direct gap doesn't describe the edge.", "The polarisations' onsets lie close together: their spread, from where one reaches 1 per μm to where all do, is 0.06 eV.", "Up to 8 eV, the mean ε₂, smoothed, has peaks of 11 at 1.1 eV, 15 at 1.8 eV and 4.0 at 5.7 eV.", "Light of 589 nm lies above the direct gap, so the index there is the real part of a complex one, which we haven't tested and which can change fast with the wavelength. The mean index doesn't rise from 656 nm to 486, where it is 3.21 and 2.09, so it has no Abbe number.", "Sunlight (AM1.5G) offers 57.8 mA/cm² above the band gap of 0.75 eV, of which a film 500 nm thick on a mirror, with no reflection at its front, absorbs 50.9 by direct transitions. With only the radiative loss of a perfect absorber with that gap, a film's efficiency would be 21.9%. That is as uncertain as the absorption near the edge.", "The shift exceeds the gap that it corrects, so the strength of the absorption near the edge is uncertain. Where that absorption is strong, the index is uncertain too, even at long wavelengths. In a magnet one shift for all transitions is crude, and those within an ion's own shell, which colour many such crystals, are missing. If p, d or f levels of Te form a band edge, spin–orbit coupling mixes them, which can brighten a weak or forbidden transition, though not one that parity forbids."]}, "run_times": {"this_property": ["HSE06 single point with band energies, 2 runs (18 atoms, 75 k-points, spin-polarised): 1.9 min (bands at 10 k-points) and 2.2 min (bands at 5 k-points) on 16 vCPUs.", "PBEsol+U single point, 6 runs (18 atoms, 16 k-points, spin-polarised): 10 to 20 s each on 4 vCPUs (AMD EPYC), summing to 90 s.", "PBEsol+U search for the lowest filling of the orbitals (18 atoms, 16 k-points, spin-polarised, light settings): 63 s on 4 vCPUs (AMD EPYC).", "HSE06 single point with band energies (18 atoms, 75 k-points, bands at 10 k-points, spin-polarised): 6.9 min on 16 vCPUs (AMD EPYC).", "r²SCAN+U single point with independent-particle optics, 2 runs (18 atoms, 512 k-points, spin-polarised): 83 s (1 k-point for the optics, 41 empty bands) and 17 min (65 empty bands) on 16 vCPUs (AMD EPYC).", "Together these used 7.9 vCPU-hours."]}}